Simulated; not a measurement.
{"formula": "C14H17N3", "space_group": "P-1", "property": "effective masses", "method": {"name": "r²SCAN+rVV10 without spin–orbit coupling or phonons, as the bare bands' conductivity masses, averaged over each edge's carriers at 300 K", "program": "The DFT code and BoltzTraP2 26.3.1"}, "notes": ["A carrier's mass is the harmonic mean over directions.", "The distance to the next band is the least at one k-point, among the states within 0.1 eV of the edge.", "A density-of-states mass gives the effective density of states at 300 K, and can lie under the conductivity mass where a band isn't parabolic.", "Values are capped at 50 mₑ. A heavier mass is only rough, and the interpolation's noise can make it far too light.", "Coordinates of k are in the reciprocal axes of the conventional cell.", "The remaining notes are on the crystal's structure and ground state.", "In a crystal of molecules, the gap in r²SCAN+rVV10 was typically 35 to 45% narrower than by G₀W₀ in our tests."], "structure": {"cell": {"a": 7.443, "b": 8.746, "c": 9.918, "alpha": 79.48, "beta": 84.41, "gamma": 80.1}, "sites": [["C", "2i", 0.0457, 0.2709, 0.4866], ["C", "2i", 0.0487, 0.86, 0.7238], ["C", "2i", 0.1024, 0.924, 0.8407], ["C", "2i", 0.1192, 0.7911, 0.4965], ["C", "2i", 0.1601, 0.2635, 0.37], ["C", "2i", 0.1616, 0.857, 0.6064], ["C", "2i", 0.1952, 0.3357, 0.03], ["C", "2i", 0.1961, 0.7301, 0.2622], ["C", "2i", 0.2355, 0.1906, 0.1397], ["C", "2i", 0.2378, 0.7903, 0.3747], ["C", "2i", 0.2831, 0.4648, 0.7897], ["C", "2i", 0.316, 0.3181, 0.899], ["C", "2i", 0.3372, 0.3243, 0.355], ["C", "2i", 0.396, 0.8605, 0.3595], ["H", "2i", 0.0089, 0.0295, 0.8608], ["H", "2i", 0.0881, 0.3221, 0.5675], ["H", "2i", 0.0519, 0.3534, 0.0067], ["H", "2i", 0.1059, 0.8375, 0.9355], ["H", "2i", 0.1404, 0.4892, 0.7636], ["H", "2i", 0.2156, 0.4403, 0.0687], ["H", "2i", 0.2376, 0.9568, 0.8142], ["H", "2i", 0.2207, 0.0846, 0.1014], ["H", "2i", 0.2839, 0.9101, 0.5999], ["H", "2i", 0.2893, 0.2163, 0.8586], ["H", "2i", 0.3128, 0.5679, 0.8263], ["H", "2i", 0.3475, 0.381, 0.4422], ["H", "2i", 0.3495, 0.4096, 0.2609], ["H", "2i", 0.3755, 0.174, 0.1692], ["H", "2i", 0.3694, 0.4517, 0.6955], ["H", "2i", 0.4513, 0.2274, 0.3537], ["H", "2i", 0.4603, 0.2936, 0.9221], ["N", "2i", 0.1132, 0.1977, 0.2655], ["N", "2i", 0.16, 0.6826, 0.1675], ["N", "2i", 0.4744, 0.0791, 0.6521]], "relaxed_in": "r²SCAN+rVV10", "starting_structure": "a measured one from the Crystallography Open Database"}, "values": {"electron_mass_mₑ": 7.5, "electron_masses_by_direction_mₑ": {"at 25° from [10−1]": 4.9, "at 8° from [101]": 5.4, "normal to the ac plane": "over 50"}, "electron_density_of_states_mass_mₑ": 7.3, "effective_density_of_conduction_states_at_300_K_per_cm3": 4.9e+20, "conduction_bottom_at": "zone-boundary point k = (0, 0, 0.5)", "distance_to_the_next_conduction_band_eV": 0.06, "hole_mass_mₑ": 14, "hole_masses_by_direction_mₑ": {"at 19° from [10−1]": 9.5, "at 3° from [101]": 12, "at 13° from the normal to the ac plane": 28}, "hole_density_of_states_mass_mₑ": 6.9, "effective_density_of_valence_states_at_300_K_per_cm3": 4.6e+20, "valence_top_at": "zone-boundary point k = (0, 0, 0.5)", "distance_to_the_next_valence_band_eV": 0.04}, "ground_state": {"method": "r²SCAN+rVV10", "program": "dft", "energy_above_hull_meV_per_atom": 166, "magnetic_order": "none"}, "notes_on_the_results": {"notes": ["Electrons, whose edge lies at the zone-boundary point k = (0, 0, 0.5): 4.93 mₑ at 25° from [10−1], 5.44 at 8° from [101] and 88 normal to the ac plane, with a harmonic mean of 7.54. Their density-of-states mass, with all bands and valleys, is 7.29 mₑ. At the edge's own wavevector, the next band lies 0.07 eV higher. Among the states within 0.1 eV of the edge, that vertical distance falls to about 0.06 eV."], "on_the_method": {"known_error": "We have no test on crystals of molecules or on bands as narrow as its electrons' and holes', whose masses depend strongly on the functional, and whose real carriers often hop as small polarons."}}, "run_times": {"this_property": ["r²SCAN+rVV10 single point with band energies, 5 runs (68 atoms, 18 k-points): from 5 s (bands at 1 k-point) to 85 s (bands at 320 k-points) on 16 vCPUs, summing to 3.3 min.", "BoltzTraP2, band interpolation and Boltzmann transport (68 atoms, 4 bands, 304 irreducible k-points): 4 s on 4 vCPUs (Intel Xeon).", "Together these used 53 vCPU-minutes."]}}